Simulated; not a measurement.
{"formula": "ZnS", "space_group": "P6_3mc", "property": "lattice thermal conductivity", "of": {"temperature_K": 300}, "method": {"name": "the phonons' Boltzmann equation with three-phonon, four-phonon and isotope scattering, and wave-like tunnelling between branches, on forces from r²SCAN", "program": "The DFT code, phono3py 4.13 and FourPhonon 1.3, with our own scripts for the force constants", "known_error": "Our test against measurement left out runs that failed such a check."}, "notes": ["An element's sites are numbered in the order in which the structure lists them.", "Wavevectors q are in the reciprocal axes of the conventional cell.", "The remaining notes are on the crystal's structure and ground state.", "The gap in r²SCAN is typically 20 to 30% too narrow, by our tests."], "caution": "Some of these results are doubtful; see the notes after them.", "structure": {"cell": {"a": 3.811, "c": 49.799}, "sites": [["Zn", "2a", 0, 0, 0], ["Zn", "2a", 0, 0, 0.1252], ["Zn", "2a", 0, 0, 0.3126], ["Zn", "2b", "1/3", "2/3", 0.0626], ["Zn", "2b", "1/3", "2/3", 0.2501], ["Zn", "2b", "1/3", "2/3", 0.4375], ["Zn", "2b", "1/3", "2/3", 0.6876], ["Zn", "2b", "1/3", "2/3", 0.875], ["S", "2a", 0, 0, 0.0469], ["S", "2a", 0, 0, 0.172], ["S", "2a", 0, 0, 0.3594], ["S", "2b", "1/3", "2/3", 0.1095], ["S", "2b", "1/3", "2/3", 0.297], ["S", "2b", "1/3", "2/3", 0.4844], ["S", "2b", "1/3", "2/3", 0.7345], ["S", "2b", "1/3", "2/3", 0.9219]], "relaxed_in": "r²SCAN", "starting_structure": "a measured one from the Crystallography Open Database"}, "values": {"conductivity_W_per_m_K": null}, "ground_state": {"method": "r²SCAN", "program": "dft", "energy_above_hull_meV_per_atom": 0, "magnetic_order": "none"}, "notes_on_the_results": {"notes": ["The conductivity isn't settled, since the mesh of phonons is too coarse for it.", "The solution itself came to 24.9 W/(m K), as a mean over directions. That and the figures below may be far off, and count as no values. The force constants were fitted to the forces in 46 randomly displaced supercells, with Born charges found by perturbation theory with r²SCAN.", "By direction, the solution came to 23.6 W/(m K) in the plane of a and b, and 27.5 along c. These values by direction aren't settled, since the mesh of phonons is too coarse for them.", "The heat capacity is 1.91 MJ/(m³ K). In displacements as large as classical thermal motion's, the cubic forces are 21% of the harmonic ones. The strongest bonds set that figure, which says little of a loosely held atom. Over all the modes, most of which carry little heat, the phonons' widths are on average 1.8% of their frequencies. Four-phonon collisions make 20% of the scattering of those that carry the heat.", "Half of the heat is carried by phonons below 54 cm⁻¹, and nine tenths below 117, in a spectrum that reaches 342 and whose widest gap runs from 207 to 272. Half is carried by free paths of over 220 nm, in modes that hold 1.3% of the heat capacity. Half is carried by phonons that are faster than 2.4 km/s, and half by those that live longer than 100 ps. These medians follow whichever modes still carry the heat, so more scattering can raise them.", "By frequency, in steps of 20 cm⁻¹ from zero, the shares of the heat are 9, 23, 22, 20, 14, 2 and 5%, with 5% above 140. By branch, counted from the lowest at each wavevector, the first 6 carry 11, 11, 7, 7, 5 and 4%, and the other 90 together 56%.", "These are the 8 modes with the largest shares of the heat on this mesh of 147 wavevectors, each with its number of equivalent wavevectors, its frequency, speed and lifetime, and their joint share: branch 1 at q = (1/7, 0, 1/3), ×12, 38 cm⁻¹, 2.4 km/s, 140 ps, 5.8%; branch 2 at q = (1/7, 0, 1/3), ×12, 39 cm⁻¹, 2.2 km/s, 160 ps, 5.6%; branch 24 at q = (1/7, 0, 1/3), ×12, 80 cm⁻¹, 4.6 km/s, 35 ps, 5.3%; branch 8 at q = (0, 0, 1/3), ×2, 27 cm⁻¹, 5.9 km/s, 240 ps, 3.2%; branch 2 at q = (1/7, 0, 0), ×6, 38 cm⁻¹, 2.2 km/s, 160 ps, 3.0%; branch 21 at q = (1/7, 0, 0), ×6, 79 cm⁻¹, 4.8 km/s, 32 ps, 2.8%; branch 1 at q = (1/7, 0, 0), ×6, 37 cm⁻¹, 2.2 km/s, 150 ps, 2.8%; branch 4 at q = (0, 0, 1/3), ×2, 12 cm⁻¹, 2.7 km/s, 910 ps, 2.7%. The modes nearest Γ also stand for the longer waves that the mesh misses, so their shares, and those of the lowest frequencies, depend on the mesh. The four-phonon rates are sampled at random, so the lifetime and share of a mode that is scattered mostly that way can be far off.", "It would be 29% higher without four-phonon scattering, 11% higher with one isotope of each element, and the same by relaxation times, which treat every collision as resisting the flow. Tunnelling between modes gives 2% of it, or 0.61 W/(m K), which is left out of the shares of the heat above. Our own correction for the longest sound waves, which phono3py's mesh samples poorly, has taken 13% off the conductivity. In grains of 100 nm, whose walls scatter every phonon, it is 8.88 W/(m K), or 36% as much. Of the heat in those grains, tunnelling aside, half is carried below 79 cm⁻¹ and nine tenths below 142, and the lowest three branches carry 15%. Tunnelling isn't calculated again for the mean values without four-phonon scattering, with one isotope of each element and in grains, but is held at 0.61 W/(m K).", "By the fitted force constants, the lowest optical mode at Γ is 18 cm⁻¹, moving the atoms mostly perpendicular to c, with 68% of its kinetic energy on Zn (17% on Zn8 and 15% on Zn3) and 32% on S; and the lowest mode of the waves that double the cell, at A, is 9 cm⁻¹, moving the atoms mostly perpendicular to c, with 67% of its kinetic energy on Zn and 33% on S. Under 40 cm⁻¹ the fit can be off by tens of cm⁻¹, and can hide a weak instability.", "In its harmonic spectrum, by frozen waves, a mode at Γ or on the zone's boundary is too soft, beside the calculation's noise, to be sure of its frequency or that it's real."]}, "run_times": {"this_property": ["Drawing of randomly displaced supercells: 3 s on 4 vCPUs (AMD EPYC).", "r²SCAN single point, 50 runs: from 28 s (96 atoms, 9 k-points) to 2.7 min (128 atoms, 9 k-points) on 16 vCPUs, summing to 48 min.", "r²SCAN DFPT permittivity and Born charges with their ground state (32 atoms, 49 k-points, further k-points of its own for the field's response): 2.2 min on 16 vCPUs (AMD EPYC).", "phono3py and FourPhonon, phonon Boltzmann transport with three-phonon scattering and randomly sampled four-phonon processes, after a fit of force constants to given forces (32 atoms, 147 three-phonon q-points): 13 min on 16 vCPUs (AMD EPYC).", "Together these used 17 vCPU-hours."]}}